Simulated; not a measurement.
{"formula": "Zn6Al", "space_group": "P4/nbm", "property": "electric field gradients and quadrupole couplings", "method": {"name": "r²SCAN", "program": "dft", "known_error": "In our tests on 74 crystals, 83 quadrupole couplings of various elements lay typically 10% from the measured ones, and within 25% four times in five, though small ones can be far off."}, "notes": ["The gradients are for atoms at rest. Vzz is the tensor's principal value of largest size. A coupling is the size of eQVzz/h, for the isotope's tabulated quadrupole moment Q (Stone, IAEA, INDC(NDS)-0833, 2021). A site's number counts its element's sites in the structure's order."], "caution": "Some of these results are doubtful; see the notes after them.", "values": {"sites": {"Zn1": {"Vzz_1e21_V_per_m2": -4.35, "asymmetry": 0.0, "isotope": "67Zn", "quadrupole_coupling_size_MHz": 12.8, "highest_NQR_line_MHz": 3.85}, "Zn2": {"Vzz_1e21_V_per_m2": -1.64, "asymmetry": 0.25, "isotope": "67Zn", "quadrupole_coupling_size_MHz": 4.84, "highest_NQR_line_MHz": 1.43}, "Al": {"Vzz_1e21_V_per_m2": 1.1, "asymmetry": 0.0, "Vzz_axis": "along c", "isotope": "27Al", "quadrupole_coupling_size_MHz": 3.89, "highest_NQR_line_MHz": 1.17}}}, "structure": {"origin_choice": 2, "cell": {"a": 5.152, "c": 8.201}, "sites": [["Zn", "4g", 0.25, 0.25, 0.1464], ["Zn", "8m", 0.0772, 0.9228, 0.3602], ["Al", "2c", 0.75, 0.25, 0]], "relaxed_in": "r²SCAN", "starting_structure": "a calculated one from the Alexandria database"}, "ground_state": {"method": "r²SCAN", "program": "dft", "energy_above_hull_meV_per_atom": 122, "magnetic_order": "none"}, "notes_on_the_results": {"notes": ["By Löwdin's projections, Al's p orbital along the axis of Vzz holds 0.98 electrons, and the two across it 0.90 each on average. These counts move charge from anions to cations, so they compare only between sites with like neighbours, and to about 0.03 electron. In our tests an imbalance of under 0.2 electron followed the gradient poorly.", "At Zn1 and Zn2, a coarser mesh of k-points may change the gradient by up to a quarter, or by 0.04 × 10²¹ V/m² where it is small."]}, "run_times": {"this_property": ["r²SCAN single point with electric field gradients (14 atoms, 968 k-points): 18 s on 16 vCPUs (Intel Xeon).", "r²SCAN single point with electric field gradients (14 atoms, 384 k-points): 34 s on 4 vCPUs (Intel Xeon).", "r²SCAN single point (14 atoms, 384 k-points): 43 s on 4 vCPUs (Intel Xeon).", "Together these used 9.9 vCPU-minutes."]}}